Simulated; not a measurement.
{"material": "amorphous Zr₅₇Hf₄₃ oxide", "family": "amorphous high-κ oxides", "design": {"base": "Zr", "second": "Hf", "second_percent": 43, "third": null, "third_percent": 0, "fourth": null, "fourth_percent": 0, "nitrogen": 0}, "nominal_atomic_percent": {"Hf": 14.33, "O": 66.67, "Zr": 19.0}, "method": "One cell of this glass, which learned potentials quenched from the melt and DFT then relaxed. One cell's values scatter about the glass's. Springs kept the hot anions from pairing. So fast a quench leaves more disorder than a real glass has, and the composition may really crystallise or unmix. VASP then calculated the cells in r²SCAN+rVV10 at one k-point, without spin. A cell counts as relaxed if no force is over 0.15 eV/Å. A learned potential proposes how the ions follow a strain or a field, and directions in which it slides are pinned. That can leave one cell's modulus a fifth too high. The moduli are Voigt's averages, an upper bound. Neighbours are counted within 1.32 times the cation's usual distance to its three nearest anions, and their means are over the cations. The mean bond length averages each kind of bond's median. The formation energy is from the elements' crystals and molecules, whose runs had their own cutoff and k-meshes, with no correction. The electrons' responses are plain r²SCAN's. The spectrum is of independent electrons on a finer mesh, with the empty bands raised by HSE06's shift. Tauc's line is fitted where α is 30,000 to 200,000 per cm, and no gap is given where it ends well below the cells' lowest transitions. The index is at 633 nm, from ε∞ in a finite field, with that spectrum's dispersion.", "check_against_measurements": {"summary": "Against measurements on dense films and bulk glasses of oxides and oxynitrides, this method's mean error, and its root-mean-square error in a change, were: density 1% low and 5% (45 cases); Young's modulus 18% low and 21% (29 cases); index 1% high and 3% (34 cases); dielectric constant κ 3% low and 37% (76 cases); Tauc gap 13% low and 23% (31 cases, and 1 with no value). Over amorphous materials of all sorts, they were 1% high and 2% for 50 bond lengths, and 1% high and 13% for 53 coordination numbers. No formation energy or thermal conductivity was compared.", "properties": {"density": {"bar": "met", "least_change_taken_as_resolved": "12%"}, "Young's modulus": {"bar": "missed, with an error in a change of 21% (23% among films), against a bar of 11% and 64% for predicting no change", "least_change_taken_as_resolved": "26%"}, "refractive index": {"bar": "missed, with an error in a change of 4.1% among films, against a bar of 3.5% and 19% for predicting no change", "least_change_taken_as_resolved": "7%"}, "dielectric constant κ": {"bar": "missed, with an error in a change of 37% (45% among films), against a bar of 15% and 90% for predicting no change", "least_change_taken_as_resolved": "57%"}, "Tauc gap": {"bar": "missed, with an error in a change of 23%, against a bar of 9% and 39% for predicting no change", "least_change_taken_as_resolved": "26%"}, "mean bond length": {"bar": "missed, with an error in a change of 2.7% among films, against a bar of 2% and 22% for predicting no change", "least_change_taken_as_resolved": "4%"}, "mean coordination number": {"bar": "missed, with an error in a change of 13% (15% among films), against a bar of 10% and 69% for predicting no change", "least_change_taken_as_resolved": "17%"}}}, "known_limit": "In the comparison with measurements, five of nine films with much La or Zr had a calculated κ of 1.6 to 1.8 times the measured one, though two of LaLuO₃ had a third too little. So a rise in κ that comes from adding either may not be real.", "atoms_in_the_cell": {"Hf": 14, "O": 66, "Zr": 19}, "density_g_per_cm3": 7.392, "youngs_modulus_gpa": 131.041, "mean_coordination": 6.727, "mean_bond_length_angstrom": 2.139, "formation_energy_ev_per_atom": -3.683, "static_dielectric_constant": 23.97, "refractive_index": 2.186, "tauc_gap_ev": 5.157, "bulk_modulus_gpa": 130.898, "shear_modulus_gpa": 49.147, "electronic_dielectric_constant": 4.62, "hse06_gap_between_levels_at_gamma_ev": 5.108, "failures": [], "structure_from_the_learned_potential": {"cubic_cell_side_angstrom": 10.605, "positions_angstrom": {"Hf": [[7.589, 6.439, 9.026], [7.174, 6.886, 2.478], [7.009, 9.826, 0.99], [10.586, 2.476, 3.544], [2.586, 10.298, 6.031], [7.535, 3.333, 4.973], [4.29, 8.442, 3.259], [5.259, 2.273, 10.512], [7.198, 0.282, 4.747], [9.938, 7.312, 0.631], [9.605, 9.403, 3.275], [4.359, 1.236, 3.424], [8.795, 4.094, 0.434], [2.167, 6.946, 6.011]], "O": [[7.169, 2.818, 0.142], [4.59, 8.096, 8.181], [5.32, 5.933, 2.282], [1.522, 4.987, 5.828], [7.854, 10.463, 2.779], [3.197, 7.82, 1.59], [8.39, 7.72, 3.913], [9.535, 4.102, 4.524], [3.43, 5.577, 9.15], [0.617, 8.386, 2.207], [5.777, 7.411, 4.41], [10.279, 5.334, 10.522], [3.581, 8.663, 5.265], [9.392, 6.002, 6.448], [0.684, 7.199, 4.606], [5.889, 8.37, 1.876], [4.489, 4.064, 0.585], [6.273, 0.957, 8.748], [7.933, 6.042, 0.735], [0.627, 2.479, 5.627], [8.237, 4.591, 9.041], [4.333, 10.497, 7.23], [9.607, 2.5, 9.816], [5.905, 4.251, 5.846], [3.579, 3.488, 6.958], [6.568, 6.552, 7.295], [2.824, 9.428, 9.797], [8.836, 0.937, 7.747], [8.539, 8.44, 1.555], [0.089, 9.498, 10.567], [3.612, 1.456, 5.352], [1.09, 6.53, 7.889], [7.302, 5.192, 3.807], [3.188, 6.585, 3.922], [5.764, 3.373, 8.498], [1.872, 3.415, 10.563], [1.995, 8.689, 7.103], [9.128, 7.757, 9.302], [5.795, 5.982, 9.7], [5.412, 10.156, 4.08], [2.438, 5.471, 1.144], [8.529, 3.348, 6.815], [1.216, 7.298, 10.38], [10.084, 6.137, 2.403], [6.664, 8.833, 9.667], [6.662, 1.683, 6.189], [6.292, 2.019, 3.753], [8.908, 1.676, 4.648], [3.981, 3.78, 3.731], [8.975, 9.882, 5.115], [0.926, 10.309, 4.939], [1.411, 0.942, 0.16], [0.913, 3.72, 8.267], [2.056, 2.054, 3.31], [3.238, 10.147, 2.693], [10.468, 0.496, 2.493], [6.936, 9.489, 6.72], [3.783, 1.641, 9.133], [9.997, 9.394, 7.553], [8.369, 0.101, 10.346], [1.399, 0.712, 7.496], [4.083, 1.931, 1.589], [1.342, 4.339, 3.239], [9.679, 2.852, 1.78], [5.365, 0.188, 0.428], [4.113, 6.183, 6.222]], "Zr": [[4.926, 5.161, 7.832], [1.477, 5.292, 9.597], [1.566, 6.503, 2.702], [10.016, 0.973, 0.541], [1.815, 2.013, 9.084], [10.34, 4.296, 6.728], [4.746, 9.844, 9.143], [8.165, 9.734, 8.428], [2.732, 3.489, 1.807], [4.352, 6.066, 0.489], [9.488, 6.175, 4.475], [5.445, 8.168, 6.424], [0.824, 8.492, 8.706], [7.806, 2.494, 8.569], [5.118, 5.424, 4.374], [10.2, 0.553, 6.224], [2.494, 3.363, 5.121], [4.915, 1.903, 7.173], [1.994, 9.536, 1.021]]}}, "structure_relaxed_by_dft": {"cubic_cell_side_angstrom": 10.591, "positions_angstrom": {"Hf": [[7.582, 6.44, 9.016], [7.173, 6.876, 2.481], [7.01, 9.802, 0.986], [10.572, 2.476, 3.534], [2.577, 10.279, 6.022], [7.527, 3.327, 4.966], [4.282, 8.43, 3.249], [5.252, 2.271, 10.492], [7.183, 0.28, 4.721], [9.919, 7.313, 0.625], [9.615, 9.389, 3.291], [4.338, 1.235, 3.414], [8.788, 4.101, 0.435], [2.165, 6.934, 6.0]], "O": [[7.163, 2.831, 0.137], [4.591, 8.078, 8.179], [5.324, 5.911, 2.281], [1.508, 4.986, 5.811], [7.846, 10.453, 2.769], [3.203, 7.805, 1.581], [8.377, 7.723, 3.919], [9.527, 4.103, 4.53], [3.431, 5.556, 9.142], [0.609, 8.373, 2.201], [5.77, 7.398, 4.394], [10.259, 5.344, 10.491], [3.567, 8.644, 5.253], [9.376, 6.01, 6.458], [0.681, 7.197, 4.597], [5.881, 8.351, 1.873], [4.48, 4.053, 0.58], [6.262, 0.947, 8.733], [7.922, 6.048, 0.719], [0.622, 2.479, 5.623], [8.24, 4.589, 9.02], [4.326, 10.472, 7.214], [9.613, 2.498, 9.804], [5.898, 4.241, 5.842], [3.57, 3.48, 6.946], [6.561, 6.544, 7.284], [2.815, 9.431, 9.768], [8.821, 0.936, 7.735], [8.527, 8.428, 1.565], [0.08, 9.494, 10.555], [3.597, 1.442, 5.345], [1.093, 6.52, 7.885], [7.302, 5.187, 3.809], [3.182, 6.568, 3.917], [5.759, 3.358, 8.486], [1.859, 3.412, 10.547], [1.987, 8.67, 7.083], [9.129, 7.756, 9.283], [5.794, 5.947, 9.683], [5.393, 10.137, 4.072], [2.438, 5.463, 1.142], [8.51, 3.342, 6.803], [1.228, 7.305, 10.387], [10.051, 6.123, 2.396], [6.675, 8.788, 9.672], [6.655, 1.672, 6.173], [6.285, 2.022, 3.743], [8.898, 1.679, 4.633], [3.974, 3.767, 3.73], [8.952, 9.88, 5.114], [0.912, 10.287, 4.922], [1.414, 0.942, 0.178], [0.925, 3.717, 8.254], [2.06, 2.047, 3.309], [3.226, 10.132, 2.689], [10.454, 0.501, 2.505], [6.928, 9.463, 6.719], [3.781, 1.636, 9.119], [9.99, 9.4, 7.543], [8.348, 0.121, 10.328], [1.406, 0.711, 7.475], [4.079, 1.926, 1.582], [1.329, 4.332, 3.23], [9.668, 2.858, 1.776], [5.367, 0.185, 0.425], [4.11, 6.181, 6.214]], "Zr": [[4.931, 5.152, 7.823], [1.482, 5.292, 9.595], [1.551, 6.481, 2.699], [10.002, 0.972, 0.549], [1.804, 2.005, 9.072], [10.319, 4.296, 6.734], [4.738, 9.832, 9.134], [8.148, 9.716, 8.414], [2.728, 3.479, 1.794], [4.354, 6.062, 0.489], [9.462, 6.17, 4.485], [5.432, 8.155, 6.41], [0.816, 8.479, 8.689], [7.797, 2.491, 8.565], [5.108, 5.409, 4.36], [10.179, 0.564, 6.215], [2.485, 3.356, 5.128], [4.912, 1.894, 7.152], [1.988, 9.512, 1.014]]}}, "run_times": ["melt and quench on the learned potential PET-MAD-S 1.6 (with VASP's single points, to correct its pressure), 4 runs (99 atoms): 5,641 to 10,044 s each on 4 vCPUs (AMD EPYC, Intel Xeon).", "r²SCAN+rVV10 relaxation in VASP, 6 runs (99 to 102 atoms): 300 to 1,304 s each on 16 vCPUs (AMD EPYC, Intel Xeon).", "r²SCAN response to a field in VASP, 4 runs (99 to 102 atoms): 1,273 to 2,703 s each on 16 vCPUs (AMD EPYC).", "r²SCAN+rVV10 force constants in VASP, 4 runs (99 to 102 atoms): 419 to 910 s each on 16 vCPUs (AMD EPYC, Intel Xeon).", "r²SCAN+rVV10 elastic constants in VASP, 5 runs (99 to 102 atoms): 791 to 1,302 s each on 16 vCPUs (AMD EPYC).", "HSE06 levels in VASP, 4 runs (99 to 102 atoms): 217 to 298 s each on 16 vCPUs (AMD EPYC).", "r²SCAN optical spectrum in VASP, 4 runs (99 to 102 atoms): 589 to 1,066 s each on 16 vCPUs (AMD EPYC, Intel Xeon).", "melt and quench on the learned potential PET-MAD-S 1.6, 2 runs (102 atoms): 5,128 to 8,525 s each on 4 vCPUs (AMD EPYC, Intel Xeon).", "r²SCAN+rVV10 elastic constants in VASP, with no result: 856 s on 16 vCPUs (AMD EPYC)."]}